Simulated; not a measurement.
{"material": "amorphous Si₂₃Ge₁₃Te₃₅Se₂₉", "family": "infrared chalcogenide glasses", "design": {"base": "Te", "second": "Se", "second_percent": 29, "third": "Si", "third_percent": 23, "fourth": "Ge", "fourth_percent": 13}, "nominal_atomic_percent": {"Ge": 13.0, "Se": 29.0, "Si": 23.0, "Te": 35.0}, "method": "One cell of this glass, which learned potentials quenched from the melt and DFT then relaxed. One cell's values scatter about the glass's. The melts were cooled under a load, which was chosen to bring six trial glasses near their measured densities. So fast a quench leaves more disorder than a real glass has, and the composition may really crystallise or unmix. VASP then calculated the cells in r²SCAN+rVV10 at one k-point, without spin. A cell counts as relaxed if no force is over 0.15 eV/Å. A learned potential proposes how the ions follow a strain or a field, and directions in which it slides are pinned. That can leave one cell's modulus a fifth too high. The moduli are Voigt's averages, an upper bound. Neighbours are counted within 0.4 Å of the sum of their covalent radii but not across four-membered rings, and their means are over the atoms. The mean bond length averages each kind of bond's median. The formation energy is from the elements' crystals and molecules, whose runs had their own cutoff and k-meshes, with no correction. The electrons' responses are plain r²SCAN's. The spectrum is of independent electrons on a finer mesh, with the empty bands raised by HSE06's shift. Tauc's line is fitted where α is 100,000 to 400,000 per cm. The index is at 1550 nm, from that spectrum alone. The index leaves out the defects' absorption, below the Tauc gap or under 0.25 eV in r²SCAN. A nearly gapless cell's index can be a fifth from the others'.", "check_against_measurements": {"summary": "Against measurements on chalcogenide films and glasses, this method's mean error, and its root-mean-square error in a change, were: density 3% low and 4% (32 cases, and 1 with no value); Young's modulus 14% low and 20% (32 cases); index 7% high and 11% (18 cases); dielectric constant κ 4% high and 24% (8 cases, and 2 with no value); Tauc gap 22% low and 29% (27 cases). Over amorphous materials of all sorts, they were 1% high and 2% for 50 bond lengths, and 1% high and 13% for 53 coordination numbers. Between like materials the Tauc gap did no better than predicting no change. There were too few cases to judge dielectric constant κ. No formation energy or thermal conductivity was compared.", "properties": {"density": {"bar": "met", "least_change_taken_as_resolved": "10%"}, "Young's modulus": {"bar": "missed, with an error in a change of 20%, against a bar of 13% and 44% for predicting no change", "least_change_taken_as_resolved": "22%"}, "refractive index": {"bar": "missed, with an error in a change of 11%, against a bar of 3.5% and 22% for predicting no change", "least_change_taken_as_resolved": "13%"}, "mean bond length": {"bar": "missed, with an error in a change of 2.7% among films, against a bar of 2% and 22% for predicting no change", "least_change_taken_as_resolved": "4%"}, "mean coordination number": {"bar": "missed, with an error in a change of 13% (15% among films), against a bar of 10% and 69% for predicting no change", "least_change_taken_as_resolved": "17%"}}, "failed": {"Tauc gap, between like materials": "an error in a change of 29%, against a bar of 9% and 24% for predicting no change"}}, "atoms_in_the_cell": {"Ge": 13, "Se": 29, "Si": 23, "Te": 35}, "density_g_per_cm3": 4.19, "youngs_modulus_gpa": 14.918, "mean_coordination": 2.7, "mean_bond_length_angstrom": 2.463, "formation_energy_ev_per_atom": -0.139, "static_dielectric_constant": 9.763, "refractive_index": 2.746, "tauc_gap_ev": 1.278, "bulk_modulus_gpa": 12.53, "shear_modulus_gpa": 5.731, "electronic_dielectric_constant": 7.14, "hse06_gap_between_levels_at_gamma_ev": 1.0, "failures": [], "structure_from_the_learned_potential": {"cubic_cell_side_angstrom": 14.826, "positions_angstrom": {"Ge": [[5.953, 2.437, 12.87], [2.133, 12.809, 12.904], [4.052, 6.199, 11.2], [13.151, 8.275, 7.053], [1.909, 8.918, 8.85], [6.764, 13.373, 13.762], [11.663, 11.556, 9.628], [5.107, 5.191, 0.293], [12.907, 11.606, 0.898], [7.971, 9.773, 9.888], [10.89, 12.174, 2.399], [8.745, 13.142, 12.151], [0.393, 10.876, 8.749]], "Se": [[8.41, 4.88, 8.416], [7.463, 13.263, 6.789], [9.701, 0.671, 11.763], [7.963, 3.711, 13.04], [4.566, 7.48, 0.051], [6.535, 4.69, 5.606], [7.065, 7.249, 3.259], [5.882, 10.547, 4.553], [3.616, 1.826, 7.589], [8.372, 6.971, 14.775], [7.101, 13.068, 10.267], [1.591, 14.077, 9.098], [3.088, 13.677, 2.613], [12.467, 4.673, 0.164], [4.91, 10.491, 11.957], [12.771, 13.357, 8.571], [14.558, 2.064, 7.478], [4.165, 7.407, 5.48], [8.678, 10.286, 12.336], [7.039, 13.939, 3.43], [9.736, 7.931, 9.975], [0.84, 2.913, 1.061], [2.079, 2.183, 4.503], [13.429, 1.798, 3.987], [7.648, 8.24, 6.905], [14.509, 12.426, 2.532], [4.056, 13.499, 6.039], [3.744, 14.034, 11.646], [10.836, 6.807, 4.401]], "Si": [[14.396, 13.832, 10.101], [6.496, 7.787, 13.71], [3.995, 3.067, 9.484], [9.247, 6.973, 7.998], [14.568, 4.924, 1.068], [8.638, 14.295, 5.08], [2.444, 12.766, 4.593], [6.673, 10.05, 13.375], [10.382, 3.803, 8.811], [5.525, 12.677, 11.839], [0.254, 1.161, 5.427], [7.51, 4.861, 0.108], [11.237, 6.779, 6.68], [4.112, 9.685, 5.79], [11.682, 14.716, 12.481], [6.001, 12.759, 5.128], [6.556, 5.01, 3.352], [1.608, 1.474, 8.608], [0.37, 3.076, 3.294], [13.223, 6.338, 13.599], [6.414, 6.967, 5.43], [11.358, 8.936, 3.722], [1.455, 12.842, 1.218]], "Te": [[9.655, 13.868, 0.799], [0.735, 7.182, 7.157], [8.901, 1.903, 5.717], [13.12, 8.884, 1.767], [0.326, 13.511, 5.721], [6.509, 6.934, 11.348], [4.262, 5.422, 8.718], [5.974, 1.752, 10.375], [1.776, 2.853, 10.693], [9.342, 10.107, 2.835], [12.135, 0.102, 0.147], [13.63, 1.034, 11.37], [8.329, 3.675, 2.156], [11.052, 3.981, 11.293], [5.841, 0.707, 0.022], [0.804, 6.587, 14.354], [11.501, 12.163, 12.242], [2.441, 10.954, 14.668], [13.147, 9.291, 9.534], [11.928, 8.457, 14.077], [11.01, 13.526, 4.676], [13.258, 5.683, 11.146], [14.745, 5.538, 3.498], [1.932, 10.288, 4.675], [12.218, 4.555, 7.247], [2.035, 7.863, 11.248], [9.844, 1.363, 8.33], [9.58, 11.422, 8.285], [4.243, 4.377, 2.535], [0.177, 11.708, 11.425], [12.781, 10.234, 5.365], [4.269, 9.987, 8.282], [0.972, 14.614, 14.318], [6.613, 11.466, 0.649], [3.804, 4.006, 13.192]]}}, "structure_relaxed_by_dft": {"cubic_cell_side_angstrom": 14.9, "positions_angstrom": {"Ge": [[5.876, 2.231, 12.903], [2.221, 12.744, 12.904], [3.911, 6.131, 11.353], [13.246, 8.393, 7.048], [1.87, 9.106, 8.894], [6.954, 13.22, 13.927], [11.634, 11.64, 9.548], [4.985, 4.963, 0.325], [12.937, 11.854, 0.9], [7.953, 9.45, 10.099], [10.948, 12.336, 2.501], [8.865, 13.461, 12.298], [0.379, 11.086, 8.656]], "Se": [[8.556, 4.919, 8.241], [7.447, 13.439, 6.914], [9.86, 0.765, 12.017], [7.804, 3.621, 13.079], [4.523, 7.251, 14.699], [6.464, 4.781, 5.677], [7.203, 7.268, 3.299], [5.981, 10.718, 4.646], [3.46, 1.994, 7.592], [8.324, 6.764, 14.843], [7.313, 13.263, 10.447], [1.6, 14.302, 9.261], [3.094, 13.807, 2.61], [12.444, 4.784, 0.081], [5.117, 10.437, 12.0], [12.79, 13.544, 8.679], [14.469, 2.023, 7.563], [4.234, 7.587, 5.441], [8.844, 10.008, 12.423], [7.144, 14.073, 3.512], [9.956, 7.916, 9.896], [0.564, 2.786, 1.093], [1.912, 2.202, 4.547], [13.334, 1.78, 4.11], [7.702, 8.324, 6.941], [14.622, 12.576, 2.524], [4.074, 13.698, 6.033], [3.885, 13.896, 11.619], [10.997, 6.875, 4.336]], "Si": [[14.47, 13.928, 10.194], [6.526, 7.602, 13.664], [3.914, 3.309, 9.446], [9.372, 7.039, 7.912], [14.551, 4.888, 1.001], [8.687, 14.421, 5.21], [2.466, 12.916, 4.611], [6.832, 9.885, 13.458], [10.519, 3.896, 8.755], [5.732, 12.623, 11.966], [0.13, 1.151, 5.513], [7.391, 4.689, 0.126], [11.358, 6.893, 6.616], [4.199, 9.836, 5.83], [11.837, 14.749, 12.653], [6.044, 12.93, 5.205], [6.565, 5.063, 3.417], [1.507, 1.622, 8.701], [0.183, 3.037, 3.328], [13.3, 6.381, 13.566], [6.473, 7.062, 5.46], [11.509, 8.999, 3.648], [1.522, 12.885, 1.204]], "Te": [[9.757, 14.209, 1.052], [0.733, 7.272, 7.272], [8.848, 1.98, 5.815], [13.274, 9.036, 1.693], [0.37, 13.587, 5.842], [6.512, 6.909, 11.263], [4.278, 5.629, 8.684], [5.749, 1.738, 10.345], [1.703, 3.151, 10.685], [9.47, 10.173, 2.825], [12.286, 0.115, 0.25], [13.797, 1.015, 11.575], [8.243, 3.593, 2.225], [11.1, 4.051, 11.236], [5.964, 0.488, 14.865], [0.825, 6.403, 14.284], [11.291, 12.235, 12.285], [2.472, 10.945, 14.744], [13.256, 9.443, 9.525], [12.168, 8.601, 14.055], [11.022, 13.513, 4.882], [13.284, 5.78, 11.097], [14.725, 5.523, 3.436], [2.039, 10.427, 4.663], [12.404, 4.713, 7.268], [2.097, 8.181, 11.28], [9.994, 1.457, 8.319], [9.54, 11.42, 8.311], [4.211, 4.55, 2.721], [0.196, 11.746, 11.407], [13.049, 10.247, 5.223], [4.281, 10.083, 8.327], [1.09, 14.594, 14.305], [6.75, 11.277, 0.673], [3.681, 3.294, 13.773]]}}, "run_times": ["melt and quench on a learned NEP in LAMMPS, and an anneal on PET-MAD-S 1.6, 6 runs (100 atoms): 797 to 1,215 s each on 4 vCPUs (AMD EPYC).", "r²SCAN+rVV10 relaxation in VASP, 6 runs (100 atoms): 870 to 2,204 s each on 16 vCPUs (AMD EPYC, Intel Xeon).", "r²SCAN response to a field in VASP, 4 runs (100 atoms): 2,402 to 5,089 s each on 16 vCPUs (AMD EPYC).", "r²SCAN+rVV10 force constants in VASP, 4 runs (100 atoms): 480 to 1,154 s each on 16 vCPUs (AMD EPYC, Intel Xeon).", "r²SCAN+rVV10 elastic constants in VASP, 6 runs (100 atoms): 1,187 to 2,347 s each on 16 vCPUs (AMD EPYC, Intel Xeon).", "HSE06 levels in VASP, 4 runs (100 atoms): 155 to 208 s each on 16 vCPUs (AMD EPYC, Intel Xeon).", "r²SCAN optical spectrum in VASP, 4 runs (100 atoms): 649 to 1,005 s each on 16 vCPUs (AMD EPYC)."]}